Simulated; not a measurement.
{"film": "amorphous In–Zn oxide (In:Zn = 2:1)", "defect": "an oxygen vacancy", "method": "Plane-wave PAW DFT in VASP 6.6.1, with the potentials In_d, Ga_d_GW, Zn, O and H, at 450 eV, in a periodic amorphous cell of about 72 metal atoms, made self-consistent at the one k-point (¼, ¼, ¼). Each run begins with a rough one in PBEsol, which in a charged cell gives a BRMIX warning, as it starts from neutral atoms. Every run is a single point at a structure that r²SCAN relaxed in our DFT code, in a cell that a learned potential had quenched. A defect's structure is a minimum from a search about one site. It needn't be the lowest there, nor its charge the stable one. The cell has one defect for about 100 O, and a uniform background cancels any charge. Its O are matched to the perfect film's by the least movement, which also names any vacant site, and a distance from the defect is from the nearest of that site and its H. The O K edge is the absorption of X-rays by one O's 1s electron, in the dipole approximation, as the mean of three polarisations. The cell is made self-consistent, without spin, with a whole 1s electron or half of one taken from that O and from the cell, in the meta-GGA r²SCAN or LAK. With that density held, the empty levels are found at four special k-points. A line's energy is its level, plus the cost in total energy of the whole hole in the same functional, plus one constant for each method, which puts crystalline ZnO's highest peak at 537.6 eV, the median of seven published spectra, which span 1.1 eV. Lines are Gaussians, 1 eV wide at half height, and there are no vibrations or excitations of a second electron. Everything is for 528 to 548 eV. The edge is where the cross-section first reaches 0.25 Mb, the mean energy is weighted by it, and a peak is a maximum that stands out by 3% of the highest. An initial-state shift is the depth of r²SCAN's 1s level with no hole, less the mean in the perfect cell. For that, the levels of the half of the atoms that lie furthest from the defect are aligned with the perfect cell's. The O is the hydroxyl's, or at a vacancy the one within 4 Å whose level the vacancy changes most, up or down. It's compared with the O at the same site of the perfect film. A film's spectrum would be the mean over all its O. In, Ga and Zn count as bonded to O within 2.65, 2.35 and 2.5 Å, and to H within 2.45, 2.2 and 2.25, and H to O within 1.3.", "film's_making": "The film is modelled by 8 cubic, periodic and stoichiometric cells of 168 atoms, with no surface and no hydrogen of their own. A learned potential cooled each from a melt, at 30 K/ps from 1,900 to 700 K, at no pressure. Most compositions were cooled more slowly, but those like this one then tend to crystallise. r²SCAN relaxed the cells to zero pressure, though a cube keeps a shear stress of about 1 GPa, and aged them: it put a vacancy (neutral, and +2) or a proton at each O, or a hydride beside each metal atom, relaxed, undid that and relaxed again, and kept any form that was over 0.04 eV lower with no O–O or metal–metal bond. A wider search can still find lower ones. A sputtered or ALD film isn't made so, and its structure may differ.", "known_errors": "At three sites in r²SCAN with a whole hole, a 3×3×3 mesh in place of the four k-points changed the cross-section by 1% on average, and moved the edge and peaks by at most 0.1 eV, though a faint peak can come or go. No larger cell was tried, and no second code has repeated a spectrum.", "lab_check": "Six measured peaks of crystalline β-Ga₂O₃, In₂O₃ and Mg(OH)₂ were compared with our nearest ones. On the scale that we had fixed beforehand, from the highest peaks of ZnO and MgO, r²SCAN's with a whole hole were 1.0 eV off on average, or 30% of the peaks' spacing, which misses our bar of 15%. That matched different peaks of MgO, so after seeing the spectra we set the scale here on ZnO alone. On it the miss is 0.5 eV (15%) with a whole hole in either functional, which is no fresh test. Half a hole does as well on the oxides, but gives no separate first peak in the hydroxide. The heights weren't checked, and we found no measured spectrum of a film like these or of a defect.", "series": "O K edges: oxygen vacancies in amorphous In–Zn oxide (In:Zn = 2:1)", "cell": {"name": "cell 7, site 121", "atoms_with_no_defect": "In48 Zn24 O96", "side_Å": 13.01, "film's_density_g/cm³": 6.48}, "charge": "0", "metals_about_the_vacant_site_in_the_perfect_film": "In2Zn", "atoms_within_4_Å_of_the_defect_or_described_below,_by_their_numbers_in_this_cell,_xyz_in_Å": "the vacant site: 0.00 0.00 0.00; In 34: 1.22 0.94 0.17; In 33: -1.72 0.81 0.15; O 113: 1.81 -1.02 0.12; Zn 56: 0.51 -1.70 -1.10; O 85: -0.51 -0.81 -2.67; O 109: -1.15 -2.59 -0.59; O 123: 1.73 1.41 -1.90; O 94: -1.24 1.78 2.22; O 152: 1.87 0.96 2.48; O 114: 1.55 3.05 0.55; O 138: -3.18 0.15 -1.37; O 151: -3.22 -0.04 1.42; Zn 54: 2.36 -2.25 1.44; In 25: 0.31 1.06 -3.42; In 19: -2.55 -1.84 -1.95; O 166: -2.46 2.86 0.08; In 18: -0.62 3.55 1.28; O 81: -1.60 2.14 -2.91; Zn 55: -2.42 -0.78 3.08", "about_this_form": ["In r²SCAN this form's highest filled level lies 0.3 to 0.7 eV under the conduction edge. ", "The film doesn't go back once this defect is undone, so its changes include a lasting rearrangement."], "O": "atom 166", "is": "the most changed O within 4 Å", "neighbours_(and_how_many_O_each_metal_has)": "In at 2.17 Å (5 O), In at 2.18 Å (4 O), In at 2.26 Å (6 O), In at 2.30 Å (6 O)", "from_the_defect_Å": 3.77, "in_the_perfect_film": "In at 2.14 Å (5 O), In at 2.16 Å (5 O), In at 2.30 Å (6 O), In at 2.33 Å (6 O)", "moved_from_there_Å": 0.08, "initial-state_shift_in_r²SCAN_eV": -0.08, "of_which_the_change_from_the_perfect_film_eV": -0.2, "absorption_in_the_perfect_film": {"cross-section_in_Mb_at_every_0.5_eV_from_528_eV": {"r²SCAN, whole hole": "0.00 0.00 0.00 0.00 0.01 0.04 0.11 0.25 0.54 0.90 1.13 1.08 0.87 0.62 0.51 0.53 0.60 0.67 0.72 0.71 0.66 0.68 0.70 0.66 0.59 0.49 0.39 0.32 0.28 0.25 0.24 0.26 0.28 0.30 0.31 0.32 0.31 0.30 0.32 0.37 0.44", "r²SCAN, half a hole": "0.00 0.00 0.00 0.01 0.03 0.08 0.17 0.33 0.58 0.88 1.13 1.23 0.99 0.69 0.63 0.66 0.72 0.81 0.86 0.83 0.81 0.85 0.87 0.85 0.78 0.66 0.52 0.40 0.33 0.29 0.30 0.32 0.33 0.34 0.35 0.34 0.32 0.32 0.36 0.41 0.46", "LAK, whole hole": "0.00 0.00 0.00 0.00 0.01 0.05 0.12 0.27 0.56 0.92 1.10 1.04 0.85 0.61 0.50 0.51 0.59 0.64 0.68 0.68 0.64 0.64 0.66 0.62 0.57 0.48 0.38 0.32 0.27 0.24 0.23 0.25 0.28 0.30 0.31 0.31 0.30 0.30 0.32 0.38 0.45"}, "peaks_in_eV_(and_Mb)": {"r²SCAN, whole hole": "533.1 (1.14), 537.2 (0.72), 538.9 (0.70)", "r²SCAN, half a hole": "533.4 (1.23), 537.0 (0.86), 538.9 (0.87)", "LAK, whole hole": "533.1 (1.11), 537.2 (0.69)"}, "edge_eV": {"r²SCAN, whole hole": 531.5, "r²SCAN, half a hole": 531.29, "LAK, whole hole": 531.46}, "mean_energy_eV": {"r²SCAN, whole hole": 538.01, "r²SCAN, half a hole": 538.05, "LAK, whole hole": 538.0}}, "absorption_with_the_defect": {"cross-section_in_Mb_at_every_0.5_eV_from_528_eV": {"r²SCAN, whole hole": "0.00 0.00 0.00 0.00 0.02 0.05 0.12 0.26 0.50 0.77 0.97 1.01 0.85 0.65 0.59 0.65 0.72 0.70 0.72 0.73 0.72 0.78 0.80 0.69 0.57 0.46 0.37 0.30 0.26 0.22 0.19 0.20 0.23 0.24 0.26 0.27 0.27 0.28 0.32 0.40 0.46", "r²SCAN, half a hole": "0.00 0.00 0.01 0.02 0.05 0.10 0.20 0.34 0.55 0.80 1.05 1.09 0.86 0.69 0.70 0.82 0.83 0.81 0.86 0.85 0.91 1.01 1.00 0.90 0.77 0.63 0.48 0.38 0.31 0.25 0.24 0.25 0.27 0.28 0.29 0.28 0.28 0.32 0.38 0.44 0.47", "LAK, whole hole": "0.00 0.00 0.00 0.00 0.02 0.06 0.13 0.27 0.50 0.76 0.96 0.97 0.82 0.67 0.60 0.64 0.68 0.66 0.68 0.70 0.69 0.74 0.75 0.66 0.53 0.44 0.36 0.30 0.26 0.22 0.18 0.19 0.23 0.25 0.26 0.27 0.27 0.28 0.33 0.42 0.47"}, "peaks_in_eV_(and_Mb)": {"r²SCAN, whole hole": "533.3 (1.03), 538.8 (0.81)", "r²SCAN, half a hole": "533.3 (1.11), 538.7 (1.03)", "LAK, whole hole": "533.3 (0.99), 538.8 (0.76)"}, "edge_eV": {"r²SCAN, whole hole": 531.47, "r²SCAN, half a hole": 531.21, "LAK, whole hole": 531.44}, "mean_energy_eV": {"r²SCAN, whole hole": 537.93, "r²SCAN, half a hole": 537.96, "LAK, whole hole": 537.95}}, "change_from_the_perfect_film_eV": {"edge": {"r²SCAN, whole hole": -0.03, "r²SCAN, half a hole": -0.08, "LAK, whole hole": -0.02}, "mean energy": {"r²SCAN, whole hole": -0.08, "r²SCAN, half a hole": -0.09, "LAK, whole hole": -0.06}}, "run_times": ["r²SCAN ground state, with core levels and field gradients, in VASP, 2 runs (167 to 168 atoms): 621 to 639 s each on 16 vCPUs (AMD EPYC, Intel Xeon).", "r²SCAN single point with a core hole, and its absorption at that density, in VASP, 2 runs (167 to 168 atoms): 2,116 to 3,779 s each on 16 vCPUs (AMD EPYC).", "r²SCAN single point with half a core hole, and its absorption at that density, in VASP, 2 runs (167 to 168 atoms): 2,616 to 3,230 s each on 16 vCPUs (Intel Xeon).", "LAK single point with a core hole, and its absorption at that density, in VASP, 2 runs (167 to 168 atoms): 1,978 to 2,381 s each on 16 vCPUs (AMD EPYC, Intel Xeon).", "LAK ground state, with core levels and field gradients, in VASP, 2 runs (167 to 168 atoms): 770 to 875 s each on 16 vCPUs (AMD EPYC, Intel Xeon)."]}